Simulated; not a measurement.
{"formula": "CaScPd2As2", "space_group": "P6_3/mmc", "property": "relaxed structure and formation energy", "method": {"name": "r²SCAN", "program": "dft", "known_error": "On compounds other than oxides and halides in our tests, it missed measured formation enthalpies by 0.06 eV per atom and volumes by 1.6% on average. Its competing phases and elements may have used any of our builds. Put on one zero, their energies agreed within 0.13 meV per atom in nine of ten, but about one magnetic run in fifty ended in another state."}, "notes": ["A learned potential took the relaxation's first steps, and DFT finished it. No distortion of lower symmetry was looked for, except any that an order of spins or orbitals brings, so the crystal may be unstable against one.", "The hull is built from a list of measured and predicted phases of these elements, in the same method. Most of those were relaxed by a learned potential and then loosely by DFT, which in a few left the potential's cell as it was.", "In our tests the cohesive energies of 22 transition metals missed by 0.4 eV per atom on average, and a compound carries its elements' errors in proportion.", "The states at the Fermi level are averaged over about 0.1 eV.", "Our list of phases has no other structure of this formula, so none was compared."], "values": {"formation_energy_eV_per_atom": -1.087, "energy_above_hull_meV_per_atom": 48, "cohesive_energy_eV_per_atom": 4.43, "band_gap_eV": 0.0, "states_at_fermi_level_per_eV_per_atom": 0.3, "unenhanced_sommerfeld_coefficient_mJ_per_K2_per_mol_of_atoms": 0.7, "density_g_per_cm3": 6.48, "volume_Å3_per_atom": 19.12, "magnetic_order": "none", "dimensions_of_bonding": 3, "is_polar": false, "nearest_neighbours_Å": {"Pd–As": 2.51, "Sc–Pd": 2.83, "Ca–As": 3.13}, "neighbours": {"Ca": "6 As at 3.13 Å, 6 Pd at 3.33 Å and 2 Sc at 3.55 Å [CaAs₆ trigonal prism]", "Sc": "6 Pd at 2.83 Å, 6 As at 2.99 Å and 2 Ca at 3.55 Å [ScAs₆ octahedron]", "Pd": "4 As (3 at 2.51 and 1 at 2.99 Å) and 3 Sc at 2.83 Å [PdAs₄, with angles of 97 and 118°]", "As": "4 Pd (3 at 2.51 and 1 at 2.99 Å), 3 Sc at 2.99 Å and 3 Ca at 3.13 Å"}, "shortest_distances_of_other_pairs_Å": {"Pd–Pd": 3.66}, "lowest_mixture_of_other_formulas": [{"formula": "CaPdAs", "space_group": "P-6m2", "share_of_atoms": 0.5, "formation_energy_eV_per_atom": -1.058, "structure_is_by_analogy": true}, {"formula": "ScPdAs", "space_group": "Pnma", "share_of_atoms": 0.5, "formation_energy_eV_per_atom": -1.212, "structure_is_from": "OQMD"}], "energy_above_that_mixture_meV_per_atom": 48}, "structure": {"cell": {"a": 4.32, "c": 14.191}, "sites": [["Ca", "2b", 0, 0, 0.25], ["Sc", "2a", 0, 0, 0], ["Pd", "4f", "1/3", "2/3", 0.0942], ["As", "4f", "1/3", "2/3", 0.6164]], "relaxed_in": "r²SCAN", "before_relaxation": {"source": "a calculated one, made by putting other elements into a structure from the Materials Project or the Crystallography Open Database and relaxing it with the learned potential PET-OMat", "space_group": "P6_3/mmc", "cell": {"a": 4.367, "c": 14.126}, "sites": [["Ca", "2b", 0, 0, 0.25], ["Sc", "2a", 0, 0, 0], ["Pd", "4f", "1/3", "2/3", 0.0931], ["As", "4f", "1/3", "2/3", 0.6154]]}}, "notes_on_the_results": {"notes": ["Through its 6 As, Ca shares faces with 2 Sc, edges with 6 Ca and 6 Pd, and corners with 12 Sc and 12 Pd. Through its 6 As, Sc shares faces with 2 Ca and 6 Pd, edges with 6 Sc, and corners with 12 Ca and 6 Pd. Through its 4 As, Pd shares faces with 3 Sc, edges with 3 Ca and 3 Pd, and corners with 6 Ca, 3 Sc and 6 Pd (Pd–As–Pd 118°).", "The formation energy is relative to fcc Ca, hcp Sc (ferromagnetic in r²SCAN, unlike the real metal; the moments lower that metal by about 40 meV per Sc atom), fcc Pd (ferromagnetic in r²SCAN, unlike the real metal; the moments lower that metal by about 10 meV per Pd atom) and black As (not its usual form).", "No lower state came from starting with parallel spins.", "Its electrons could fill whole bands, but these overlap the next by at least 1.74 eV."]}, "run_times": {"relaxation_and_ground_state": ["r²SCAN single point, 5 runs (12 atoms): from 10 s (192 k-points, light settings) to 22 s (576 k-points) on 4 vCPUs (AMD EPYC), summing to 77 s.", "r²SCAN relaxation, 2 runs (12 atoms): 10 s (243 k-points, 6 steps) and 10 s (576 k-points, 5 steps) on 16 vCPUs (AMD EPYC).", "r²SCAN single point with band energies (12 atoms, 243 k-points, bands at 101 k-points): 11 s on 16 vCPUs (AMD EPYC).", "Together these used 13 vCPU-minutes."]}}